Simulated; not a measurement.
{"material": "amorphous Nb₅₇Ti₄₃ oxide", "nominal_atomic_percent": {"Nb": 17.35, "O": 69.56, "Ti": 13.09}, "how_its_cells_were_made": "The learned potential PET-MAD-S 1.6 cooled 6 melts of about 101 atoms (starting temperature 3100 to 3700 K) at 68 to 81 K/ps, with its pressure corrected to DFT's, to 45% of their starting temperature, and then to 300 K in a few ps. VASP, in r²SCAN+rVV10 without spin, then relaxed each glass's atoms and volume at 0 K. Springs kept the hot anions from pairing. So fast a quench leaves more disorder than a real glass has, and the composition may really crystallise or unmix.", "cell": "Number 2 of 6. One cell's values scatter about the glass's.", "atoms_in_the_cell": {"Nb": 18, "O": 71, "Ti": 13}, "structure": {"method": "A learned potential's quench, last relaxed in r²SCAN+rVV10 by our DFT code.", "cubic_cell_side_angstrom": 11.143, "positions_angstrom": {"Nb": [[1.05, 2.04, 7.87], [0.6, 0.24, 5.22], [1.86, 4.16, 0.76], [10.08, 4.65, 9.1], [3.48, 6.76, 10.98], [9.53, 5.66, 1.25], [10.28, 6.14, 4.71], [3.7, 3.28, 9.47], [1.59, 5.99, 7.65], [5.93, 6.39, 2.08], [4.38, 4.19, 6.51], [4.99, 7.64, 5.59], [8.1, 10.15, 10.72], [4.16, 0.97, 1.14], [9.33, 8.98, 7.12], [4.92, 9.61, 9.93], [2.4, 9.57, 7.32], [6.81, 4.55, 4.6]], "O": [[9.01, 3.73, 1.78], [6.38, 4.45, 2.53], [0.18, 6.22, 8.79], [0.21, 1.0, 9.12], [6.44, 7.29, 6.59], [5.53, 9.01, 4.43], [7.92, 3.06, 4.03], [8.91, 4.49, 7.79], [8.42, 5.47, 5.43], [2.84, 1.97, 8.43], [5.45, 6.41, 0.06], [9.21, 6.09, 3.08], [0.48, 6.91, 3.52], [0.74, 5.41, 5.88], [5.14, 3.59, 4.82], [10.88, 1.96, 1.67], [2.98, 4.69, 8.1], [5.5, 1.75, 2.27], [2.57, 2.7, 1.76], [6.84, 5.68, 8.93], [7.29, 10.69, 3.91], [0.04, 4.65, 0.93], [2.7, 3.35, 5.93], [7.88, 9.64, 6.56], [0.06, 9.8, 0.35], [6.34, 4.72, 6.49], [9.92, 3.07, 10.12], [8.46, 1.43, 2.18], [3.96, 5.98, 6.1], [8.14, 8.32, 10.63], [7.65, 10.3, 1.41], [10.63, 3.98, 4.15], [10.61, 10.23, 6.06], [0.16, 1.93, 6.17], [3.2, 7.77, 4.14], [4.06, 8.77, 6.73], [3.61, 4.65, 10.93], [1.96, 6.23, 0.94], [1.91, 8.54, 2.19], [10.01, 7.65, 5.66], [4.14, 10.58, 2.95], [1.13, 10.77, 3.29], [5.09, 10.66, 0.53], [1.68, 3.28, 10.33], [3.66, 10.23, 8.72], [0.5, 3.84, 8.06], [1.69, 7.76, 7.02], [1.4, 1.99, 4.0], [1.1, 9.57, 8.77], [1.75, 0.28, 6.93], [8.75, 7.31, 7.9], [7.41, 2.55, 0.24], [7.6, 6.16, 0.99], [9.87, 9.42, 2.87], [5.79, 8.13, 9.43], [2.12, 4.83, 3.42], [9.51, 9.84, 8.95], [3.77, 8.61, 11.13], [2.76, 6.79, 9.33], [4.06, 6.38, 2.08], [6.02, 6.32, 4.09], [6.65, 10.64, 9.72], [6.18, 8.24, 2.11], [10.47, 7.28, 1.04], [10.0, 0.9, 4.06], [4.37, 2.01, 10.74], [2.39, 0.32, 1.09], [2.12, 9.9, 5.29], [9.42, 0.44, 10.85], [9.13, 5.7, 10.39], [5.04, 3.36, 8.17]], "Ti": [[2.72, 9.55, 3.55], [11.05, 10.44, 9.78], [8.78, 10.88, 3.0], [0.04, 8.74, 1.82], [1.41, 3.77, 4.7], [5.96, 9.88, 2.91], [2.27, 6.69, 2.95], [7.65, 5.97, 7.29], [1.3, 1.29, 2.26], [9.24, 2.18, 0.37], [9.65, 2.64, 3.36], [7.03, 2.75, 1.99], [7.11, 6.77, 10.29]]}}, "density": {"method": "The volume that VASP's r²SCAN+rVV10 gave after the learned potential's quench.", "known_error": "It was 4% from the measured density (root mean square) in 45 oxide glasses and dense films.", "g_per_cm3": 4.12}, "thermal_conductivity": {"method": "Calculated by the harmonic theory of Allen and Feldman, in r²SCAN+rVV10 without spin, by our plane-wave PAW DFT code. That relaxed the cell's atoms again at its volume, to 0.003 eV/Å, and found its force constants by perturbation theory, at 500 eV and Γ. They were interpolated to 4×4×4 wavevectors, with the long-ranged forces of the Born charges. A mode's diffusivity sums its couplings to the others by the heat flux, and we gave that sum's delta function a Gaussian's standard deviation of 1.1 meV, which is four spacings of the lower half of the modes. The modes have Bose–Einstein statistics, and the structure is frozen at every temperature. Anharmonicity, the long free paths of sound waves, any electrons' heat and a film's interfaces are left out.", "known_error": "It usually reads low, and it failed its check on films. For about 55 bulk oxide glasses at room temperature, it gave a median 0.8 of the measured value, and 0.65 to 1.1 for eight in ten. About a quarter of those were measured as diffusivities, which we multiplied by our own heat capacities. For 19 oxide and nitride films the median was 0.8 too, but that range was 0.5 to 1.6, and it predicted the changes between one laboratory's films no better than assuming none. In–Zn and In–Ga–Zn oxides read 0.45 to 0.75, and no oxide of Hf or Zr could be checked. Other temperatures are nearly unchecked, and the cold values can be much lower still, as Si₃N₄'s was at 100 K.", "cautions": ["Some of these results are doubtful; see the notes after them."], "at_300_k_w_per_m_k": 0.889, "along_x_y_and_z_at_300_k_w_per_m_k": [0.891, 0.868, 0.908], "by_temperature_w_per_m_k": {"100 K": 0.443, "150 K": 0.614, "200 K": 0.736, "250 K": 0.825, "300 K": 0.889, "400 K": 0.972, "500 K": 1.02, "600 K": 1.05}, "notes_on_the_results": {"cautions": ["In this cell, some interpolated modes away from Γ are imaginary, and are left out."]}}, "dielectric_response": {"method": "Perturbation theory in r²SCAN+rVV10 by our DFT code, on a shifted 2×2×2 mesh, with the ions' part from the harmonic modes at Γ. One soft mode can dominate that part in a cell.", "known_error": "These weren't themselves checked against measurements. In 356 oxide cells both constants were a median 2% above those of a method in VASP, whose static constant erred by about 25% against measured oxides. That one was 1.6 to 1.8 times too high for five of nine films with much La or Zr, and only 0.4 to 0.6 of the four highest measured constants, those of Nb₂O₅, SrTa₂O₆, LaLuO₃ and a bismuth borate.", "electronic_dielectric_constant": 4.86, "static_dielectric_constant": 31.5, "mean_born_charges_e": {"Nb": 6.33, "O": -2.59, "Ti": 5.35}}, "run_times": ["r²SCAN+rVV10 relaxation, perturbation theory with a field and Allen–Feldman sums in our DFT code (102 atoms): 571 s on 16 vCPUs (AMD EPYC)."]}